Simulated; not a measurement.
{"formula": "MgC2S2O6F6", "space_group": "R-3", "property": "electric field gradients and quadrupole couplings", "method": {"name": "r²SCAN+rVV10", "program": "dft", "known_error": "In our tests on 74 crystals, 83 quadrupole couplings of various elements lay typically 10% from the measured ones, and within 25% four times in five, though small ones can be far off."}, "notes": ["The gradients are for atoms at rest. Vzz is the tensor's principal value of largest size. A coupling is the size of eQVzz/h, for the isotope's tabulated quadrupole moment Q (Stone, IAEA, INDC(NDS)-0833, 2021).", "The remaining notes are on the crystal's structure and ground state.", "The gap in r²SCAN+rVV10 is typically 20 to 30% too narrow, by our tests."], "structure": {"cell": {"a": 4.942, "c": 30.427}, "sites": [["Mg", "3a", 0, 0, 0], ["C", "6c", 0, 0, 0.2211], ["S", "6c", 0, 0, 0.2817], ["O", "18f", 0.0301, 0.4039, 0.3734], ["F", "18f", 0.0294, 0.2671, 0.2066]], "relaxed_in": "r²SCAN+rVV10", "starting_structure": "a calculated one from the Materials Cloud three-dimensional crystals database, as copied in the data set Massive Atomic Diversity"}, "values": {"sites": {"Mg": {"Vzz_1e21_V_per_m2": -0.183, "asymmetry": 0.0, "Vzz_axis": "along c", "isotope": "25Mg", "quadrupole_coupling_size_MHz": 0.879, "highest_NQR_line_MHz": 0.264}, "C": {"Vzz_1e21_V_per_m2": -3.1, "asymmetry": 0.0}, "S": {"Vzz_1e21_V_per_m2": -0.91, "asymmetry": 0.0, "isotope": "33S", "quadrupole_coupling_size_MHz": 1.53, "highest_NQR_line_MHz": 0.766}, "O": {"Vzz_1e21_V_per_m2": 12.6, "asymmetry": 0.22, "isotope": "17O", "quadrupole_coupling_size_MHz": 7.8, "highest_NQR_line_MHz": 2.32}, "F": {"Vzz_1e21_V_per_m2": 27.7, "asymmetry": 0.02}}}, "ground_state": {"method": "r²SCAN+rVV10", "program": "dft", "energy_above_hull_meV_per_atom": 144, "magnetic_order": "none"}, "run_times": {"this_property": ["r²SCAN+rVV10 single point with electric field gradients (17 atoms, 242 k-points): 7 s on 16 vCPUs (AMD EPYC)."]}}